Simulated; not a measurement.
{"formula": "Na2Tl3OsO6", "space_group": "C2/m", "property": "orbital make-up of the electronic states", "method": {"name": "r²SCAN, with Löwdin's projections of the states", "program": "our DFT code", "known_error": "In our tests on 61 crystals, our DFT code and VASP agreed within 0.05 eV on a centre and 1 point on a share nine times in ten, but another choice of orbitals often changes a share by 10 to 60% of itself, and typically moves a centre by 0.1 eV, or by 0.3 for an early metal's d and 0.7 for a metal's p."}, "notes": ["Our DFT code projects the states on free atoms' orbitals, made orthogonal by Löwdin's method, and our own script averages over energy, so counts and shares are approximate.", "A shell's centre is the mean energy of the middle 80% of its filled states, over all its element's atoms, and its marks are the means around their 10% and 90% points. Its count includes its share of the bonds, so a formally empty shell has one too.", "What a shell has below the lowest energy that is counted, as in the 2s bands of N, O and F, is left out, so its count can be short.", "Energies are from the Fermi level, and states are counted down to −12 eV, or −17 for Tl 6s. A shell may have gaps between its marks, so its centre is a mean and needn't be a level. Weight in a distant band can pull a mark far out, and the centre too.", "Densities of states are of both spins, and are converged to about 5%, except beside narrow peaks and in dips. Those at the Fermi level are averaged over about 0.1 eV, so beside a steep edge they take in its tail.", "The rest of the states lies in shells that aren't named, such as most elements' outer s, or in no orbital, as between the atoms. Most metals' empty p shells aren't projected on, so their neighbours' counts and shares take in part of that weight.", "These states are calculated without spin–orbit coupling, which would split Os 5d and Tl 6p.", "The remaining notes are on the crystal's structure and ground state.", "Without a U, r²SCAN can turn an insulating oxide or halide with moments into a metal.", "The magnetic orders were compared without spin–orbit coupling, which is strong on Os, and can change which is lowest.", "r²SCAN can give a metal moments that are too large, or that the real one lacks, and can choose the wrong order."], "structure": {"cell": {"a": 5.913, "b": 10.32, "c": 6.186, "beta": 105.23}, "sites": [["Na", "4g", 0, 0.1683, 0], ["Tl", "2c", 0, 0, 0.5], ["Tl", "4h", 0, 0.3309, 0.5], ["Os", "2b", 0, 0.5, 0], ["O", "4i", 0.3081, 0, 0.2146], ["O", "8j", 0.1915, 0.371, 0.1703]], "relaxed_in": "r²SCAN", "starting_structure": "a calculated one from the Alexandria database"}, "values": {"filled_shells": {"Tl 6s": {"electrons_per_atom": 1.6, "centre_eV": -4.76, "lower_mark_eV": -7.7, "upper_mark_eV": -1.4}, "Tl 6p": {"electrons_per_atom": 0.8, "centre_eV": -4.52, "lower_mark_eV": -7.7, "upper_mark_eV": -1.5}, "Os 5d": {"electrons_per_atom": 5.0, "centre_eV": -5.78, "lower_mark_eV": -7.2, "upper_mark_eV": -1.3}, "O 2p": {"electrons_per_atom": 4.9, "centre_eV": -3.67, "lower_mark_eV": -6.7, "upper_mark_eV": -1.8}}, "states_at_the_fermi_level_per_eV_per_atom": 0.2, "mean_states_per_eV_per_atom_in_ranges_from_the_fermi_level": {"−1.5 to 0 eV": 0.17, "−0.3 to 0 eV": 0.24, "0 to 0.3 eV": 0.19, "0 to 1.5 eV": 0.28}, "shares_at_the_fermi_level_percent": {"O 2p": 42, "Os 5d": 40, "Tl 6p": 11, "Tl 6s": 3, "the rest": 4}, "states_at_the_fermi_level_per_eV_per_atom_of_its_element": {"Tl 6s": 0.026, "Tl 6p": 0.085, "Os 5d": 0.98, "O 2p": 0.17}}, "ground_state": {"method": "r²SCAN", "program": "our DFT code", "energy_above_hull_meV_per_atom": 13, "magnetic_order": "ferromagnetic"}, "notes_on_the_results": {"notes": ["Within 1.5 eV of the Fermi level the density of states, per eV and atom and averaged over about 0.1 eV, is highest (0.48) at +0.70 eV. It stays above half of that from +0.23 to +1.13 eV. Within 1.5 eV of the Fermi level it is lowest (0.004) at −0.60 eV."]}, "run_times": {"this_property": ["Our DFT code, r²SCAN single point with density of states (12 atoms, 294 k-points, 1,859-point k-mesh for the density of states, spin-polarised): 52 s on 16 vCPUs (AMD EPYC)."]}}